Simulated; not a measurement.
{"formula": "Fe5RuIr6", "space_group": "Immm", "property": "Mössbauer parameters", "of": {"nucleus": "99Ru"}, "method": {"name": "r²SCAN", "program": "dft", "known_error": "In our tests its isomer shifts missed 11 measured ones by 0.06 mm/s on average, of a range of 1.9."}, "notes": ["The parameters are for atoms at rest. Velocities are for the γ ray of 89.4 keV. The coupling is eQVzz, for the excited level's tabulated quadrupole moment Q of +231 mb (Stone, IAEA, INDC(NDS)-0833, 2021).", "The hyperfine field rests on the calculated magnetic order, leaves out its orbital and dipolar parts, which can be as large, and isn't given as a value. In our tests on two oxides, with parallel spins, it was 0.9 and 2.9 times the measured one.", "The isomer shift is against Ru metal, from the density at the nucleus by a straight line that is fitted to the measured shifts of 11 sites. Four of those are complex ions, which we calculated in salts of our own choice. We haven't compared this nucleus's calculated couplings with measured ones.", "Spin–orbit coupling is left out, which can move the gradients at and beside Ir. In our tests it moved some heavy elements' by next to nothing, and Bi's in Bi₂Se₃ by over half.", "The gradients are those of the magnetic state, whose order, uneven filling of the orbitals or slight distortion can give a site a gradient or an asymmetry that the structure's symmetry forbids.", "The remaining notes are on the crystal's structure and ground state.", "r²SCAN puts the magnetic metals Cr, Fe and Co too low in energy beside many of their compounds, so one that has been made can seem unstable, most of all where that element is among its competing phases.", "The magnetic orders were compared without spin–orbit coupling, which is strong on Ru, and can change which is lowest.", "r²SCAN can give a metal moments that are too large, or that the real one lacks, and can choose the wrong order."], "caution": "The crystal's structure or ground state is in some doubt; see the notes after the results.", "structure": {"cell": {"a": 3.882, "b": 7.109, "c": 11.67}, "sites": [["Fe", "2a", 0, 0, 0], ["Fe", "4i", 0, 0, 0.3401], ["Fe", "4j", 0.5, 0, 0.1694], ["Ru", "2d", 0.5, 0, 0.5], ["Ir", "4h", 0, 0.2568, 0.5], ["Ir", "8l", 0, 0.2464, 0.1672]], "relaxed_in": "r²SCAN", "starting_structure": "a calculated one from the Alexandria database"}, "values": {"sites": {"Ru": {"isomer_shift_mm_per_s": -0.06, "quadrupole_coupling_mm_per_s": 0.18, "Vzz_1e21_V_per_m2": 2.29, "asymmetry": 0.71, "Vzz_axis": "along b", "contact_hyperfine_field_T": null}}}, "ground_state": {"method": "r²SCAN", "program": "dft", "energy_above_hull_meV_per_atom": 57, "magnetic_order": "ferrimagnetic", "kind_of_order_is_decided_in_this_method": false}, "notes_on_the_results": {"notes": ["At Ru the calculation gives a contact hyperfine field of +2.5 T, counted as positive along the crystal's net spin moment.", "By Löwdin's projections, Ru's d orbitals hold 7.21 electrons, and dxy + dx²−y² − (dxz + dyz)/2 − dz² is +0.20, with z along the axis of Vzz. These counts move charge from anions to cations, so they compare only between sites with like neighbours, and to about 0.03 electron. A positive imbalance makes Vzz more positive, but uneven p orbitals, which aren't counted, often outweigh it.", "The remaining notes are on the crystal's structure and ground state.", "The magnetic order is undecided, since the lowest states are too close to rank with confidence."]}, "run_times": {"this_property": ["r²SCAN single point with electric field gradients, 2 runs (12 atoms, spin-polarised): 58 s (540 k-points) and 87 s (1,152 k-points) on 16 vCPUs (Intel Xeon).", "r²SCAN single point (12 atoms, 640 k-points, spin-polarised): 55 s on 16 vCPUs (Intel Xeon).", "Together these used 53 vCPU-minutes."]}}